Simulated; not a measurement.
{"formula": "K6CdO4", "space_group": "P6_3mc", "property": "infrared spectrum", "method": {"name": "r²SCAN, from the harmonic vibrations at Γ and the Born charges", "program": "dft", "known_error": "In our tests of r²SCAN on 200 measured infrared and Raman lines of 41 crystals, half of the frequencies were within 1.6% and nine in ten within 7%, soft ones worst, but no intensity was compared with a measurement."}, "notes": ["By symmetry, the optical modes are 11E2, seen in Raman spectra alone; 7A1 + 10E1, seen in both Raman and infrared spectra; and 3A2 + 8B1 + 3B2, seen in neither.", "Only a few kinds of bond are examined in naming a mode's motion, so it may also stretch others.", "The lines are at their harmonic, transverse frequencies. Stability away from Γ wasn't calculated. Intensities are areas, averaged over directions and for a mole of the formula as it's written. A relative one has the largest as 100, and is null where symmetry forbids the line. Brackets give the direction of the field that is absorbed. Only the main shares of the kinetic energy are given.", "The remaining notes are on the crystal's structure and ground state.", "The gap of an oxide of Zn, Cd, In or tetravalent Sn in r²SCAN is often half the real one."], "values": {"infrared_active_lines": 17, "strongest_line_cm-1": 233, "its_intensity_km_per_mol": 890, "total_intensity_km_per_mol": 3715, "highest_polar_longitudinal_frequency_cm-1": 451, "lines": [{"frequency_cm-1": 78, "symmetry": "B2", "relative_intensity": null, "raman_active": false, "kinetic_energy": "K 99%"}, {"frequency_cm-1": 83, "symmetry": "E2", "relative_intensity": null, "raman_active": true, "kinetic_energy": "K 88%"}, {"frequency_cm-1": 86, "symmetry": "E2", "relative_intensity": null, "raman_active": true, "kinetic_energy": "K 84%"}, {"frequency_cm-1": 88, "symmetry": "E1 (⊥ c)", "relative_intensity": 2, "raman_active": true, "kinetic_energy": "K 86%"}, {"frequency_cm-1": 88, "symmetry": "B1", "relative_intensity": null, "raman_active": false, "kinetic_energy": "Cd 68%, K 22%", "motion": "shifts CdO₄ groups"}, {"frequency_cm-1": 92, "symmetry": "E2", "relative_intensity": null, "raman_active": true, "kinetic_energy": "K 54%, Cd 40%"}, {"frequency_cm-1": 95, "symmetry": "A2", "relative_intensity": null, "raman_active": false, "kinetic_energy": "K 93%"}, {"frequency_cm-1": 100, "symmetry": "E1 (⊥ c)", "relative_intensity": 0, "raman_active": true, "kinetic_energy": "K 77%, Cd 17%"}, {"frequency_cm-1": 107, "symmetry": "E2", "relative_intensity": null, "raman_active": true, "kinetic_energy": "K 65%, Cd 26%"}, {"frequency_cm-1": 107, "symmetry": "A1 (∥ c)", "relative_intensity": 1, "raman_active": true, "kinetic_energy": "K 70%, Cd 29%"}, {"frequency_cm-1": 108, "symmetry": "B1", "relative_intensity": null, "raman_active": false, "kinetic_energy": "K 95%"}, {"frequency_cm-1": 116, "symmetry": "A2", "relative_intensity": null, "raman_active": false, "kinetic_energy": "K 70%, O 30%"}, {"frequency_cm-1": 118, "symmetry": "E1 (⊥ c)", "relative_intensity": 1, "raman_active": true, "kinetic_energy": "K 91%"}, {"frequency_cm-1": 123, "symmetry": "E2", "relative_intensity": null, "raman_active": true, "kinetic_energy": "K 98%"}, {"frequency_cm-1": 138, "symmetry": "A1 (∥ c)", "relative_intensity": 6, "raman_active": true, "kinetic_energy": "K 90%"}, {"frequency_cm-1": 149, "symmetry": "A1 (∥ c)", "relative_intensity": 0, "raman_active": true, "kinetic_energy": "K 84%"}, {"frequency_cm-1": 156, "symmetry": "E1 (⊥ c)", "relative_intensity": 5, "raman_active": true, "kinetic_energy": "K 90%"}, {"frequency_cm-1": 156, "symmetry": "B2", "relative_intensity": null, "raman_active": false, "kinetic_energy": "O 55%, K 45%", "motion": "turns CdO₄ groups"}, {"frequency_cm-1": 159, "symmetry": "E2", "relative_intensity": null, "raman_active": true, "kinetic_energy": "K 59%, O 31%"}, {"frequency_cm-1": 160, "symmetry": "B1", "relative_intensity": null, "raman_active": false, "kinetic_energy": "K 95%"}, {"frequency_cm-1": 169, "symmetry": "E1 (⊥ c)", "relative_intensity": 24, "raman_active": true, "kinetic_energy": "K 81%"}, {"frequency_cm-1": 173, "symmetry": "E2", "relative_intensity": null, "raman_active": true, "kinetic_energy": "K 98%"}, {"frequency_cm-1": 186, "symmetry": "A1 (∥ c)", "relative_intensity": 5, "raman_active": true, "kinetic_energy": "K 87%"}, {"frequency_cm-1": 188, "symmetry": "E1 (⊥ c)", "relative_intensity": 79, "raman_active": true, "kinetic_energy": "O 83%, K 16%"}, {"frequency_cm-1": 190, "symmetry": "B1", "relative_intensity": null, "raman_active": false, "kinetic_energy": "K 98%"}, {"frequency_cm-1": 192, "symmetry": "E1 (⊥ c)", "relative_intensity": 4, "raman_active": true, "kinetic_energy": "K 73%, O 16%"}, {"frequency_cm-1": 195, "symmetry": "E2", "relative_intensity": null, "raman_active": true, "kinetic_energy": "O 61%, K 37%"}, {"frequency_cm-1": 198, "symmetry": "B1", "relative_intensity": null, "raman_active": false, "kinetic_energy": "K 87%"}, {"frequency_cm-1": 198, "symmetry": "B2", "relative_intensity": null, "raman_active": false, "kinetic_energy": "K 56%, O 44%"}, {"frequency_cm-1": 208, "symmetry": "A2", "relative_intensity": null, "raman_active": false, "kinetic_energy": "O 63%, K 37%", "motion": "turns CdO₄ groups"}, {"frequency_cm-1": 215, "symmetry": "E1 (⊥ c)", "relative_intensity": 75, "raman_active": true, "kinetic_energy": "O 84%"}, {"frequency_cm-1": 227, "symmetry": "E2", "relative_intensity": null, "raman_active": true, "kinetic_energy": "O 94%", "motion": "bends CdO₄ groups"}, {"frequency_cm-1": 233, "symmetry": "A1 (∥ c)", "relative_intensity": 100, "raman_active": true, "kinetic_energy": "O 83%", "motion": "bends CdO₄ groups"}, {"frequency_cm-1": 250, "symmetry": "E1 (⊥ c)", "relative_intensity": 2, "raman_active": true, "kinetic_energy": "O 86%", "motion": "bends CdO₄ groups"}, {"frequency_cm-1": 267, "symmetry": "B1", "relative_intensity": null, "raman_active": false, "kinetic_energy": "O 94%", "motion": "bends CdO₄ groups"}, {"frequency_cm-1": 291, "symmetry": "E2", "relative_intensity": null, "raman_active": true, "kinetic_energy": "O 84%", "motion": "bends CdO₄ groups"}, {"frequency_cm-1": 339, "symmetry": "E2", "relative_intensity": null, "raman_active": true, "kinetic_energy": "O 94%", "motion": "stretches Cd–O antisymmetrically"}, {"frequency_cm-1": 350, "symmetry": "E1 (⊥ c)", "relative_intensity": 78, "raman_active": true, "kinetic_energy": "O 91%", "motion": "stretches Cd–O antisymmetrically"}, {"frequency_cm-1": 379, "symmetry": "B1", "relative_intensity": null, "raman_active": false, "kinetic_energy": "O 95%", "motion": "stretches Cd–O antisymmetrically"}, {"frequency_cm-1": 388, "symmetry": "A1 (∥ c)", "relative_intensity": 32, "raman_active": true, "kinetic_energy": "O 94%", "motion": "stretches Cd–O antisymmetrically"}, {"frequency_cm-1": 434, "symmetry": "A1 (∥ c)", "relative_intensity": 2, "raman_active": true, "kinetic_energy": "O 100%", "motion": "stretches Cd–O symmetrically"}, {"frequency_cm-1": 446, "symmetry": "B1", "relative_intensity": null, "raman_active": false, "kinetic_energy": "O 98%", "motion": "stretches Cd–O symmetrically"}]}, "structure": {"cell": {"a": 8.659, "c": 6.617}, "sites": [["K", "6c", 0.1439, 0.8561, 0], ["K", "6c", 0.4634, 0.5366, 0.3311], ["Cd", "2b", "1/3", "2/3", 0.7214], ["O", "2b", "1/3", "2/3", 0.0544], ["O", "6c", 0.192, 0.808, 0.61]], "relaxed_in": "r²SCAN", "starting_structure": "a calculated one from the Materials Project"}, "ground_state": {"method": "r²SCAN", "program": "dft", "energy_above_hull_meV_per_atom": 0, "magnetic_order": "none"}, "notes_on_the_results": {"notes": ["The Born charges, as means over directions and each element's atoms, are 1.07 for K, 1.77 for Cd and −2.04 for O. A line's dipole needn't follow from the mean Born charges, since their principal values run from −2.55 to −1.72 for O."]}, "run_times": {"this_property": ["r²SCAN DFPT Γ-point phonons, permittivity and Born charges with their ground state (22 atoms, 4×4×4 k-mesh, further k-points of its own for the field's response): 1.9 min on 16 vCPUs (Intel Xeon)."]}}